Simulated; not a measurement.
{"formula": "MgIn2TiO6", "space_group": "R3", "property": "Pockels effect", "method": {"name": "r²SCAN perturbation theory for χ⁽²⁾, the Raman tensors, the Born charges and the vibrations at Γ, in a clamped cell at 0 K and at low optical frequency", "program": "The DFT code, with our own scripts for combining those by Veithen, Gonze and Ghosez's formula", "known_error": "In our tests on ten bulk crystals with gaps over 1.5 eV in r²SCAN, a main entry was typically 16% from the measured one and 0.6 to 1.3 times it, but three or four times off against films of AlN and GaN, and other entries were rougher."}, "notes": ["r is in Voigt's notation, with x along a and z along c. Symmetry gives the entries that aren't listed, and all change sign in the inverted crystal.", "Each largest value is over all polarisations of the light and directions of the field. The field's sense, which isn't given, is the one that makes r positive, and its parts' signs follow that.", "A field E changes the refractive index n by −n³rE/2.", "The remaining notes are on the crystal's structure and ground state.", "In a wide-gap oxide of Ti, V, Nb, Ta, Mo or W, the gap in r²SCAN is typically 0 to 15% below the measured edge of absorption, by our tests."], "structure": {"cell": {"a": 5.292, "c": 14.084}, "sites": [["Mg", "3a", 0, 0, 0], ["In", "3a", 0, 0, 0.2188], ["In", "3a", 0, 0, 0.7144], ["Ti", "3a", 0, 0, 0.502], ["O", "9b", 0.0045, 0.3776, 0.772], ["O", "9b", 0.0237, 0.7215, 0.6011]], "relaxed_in": "r²SCAN", "starting_structure": "a calculated one from the Alexandria database"}, "values": {"largest_r_pm_per_V": 6.06, "largest_n3r_pm_per_V": 54.0, "largest_n3r_over_the_permittivity_along_the_field_pm_per_V": 3.03, "of_the_largest_r": {"light_polarised": "along c", "field": "along c", "electrons_part_pm_per_V": -0.09, "ions_part_pm_per_V": 6.15, "clamped_permittivity_along_the_field": 18.0, "vibrations_that_give_most": [{"frequency_cm-1": 280, "part_pm_per_V": 4.05, "kinetic_energy": "56% on Mg and 37% on O"}, {"frequency_cm-1": 215, "part_pm_per_V": 1.28, "kinetic_energy": "44% on In, 35% on O, 11% on Mg and 10% on Ti"}]}, "of_the_largest_n3r_over_the_permittivity": {"light_polarised": "at θ = 53° from z and φ = −1° from x", "field": "at θ = 43° from z and φ = 11° from x", "refractive_index": 2.128, "r_pm_per_V": 5.45, "electrons_part_pm_per_V": 0.51, "ions_part_pm_per_V": 4.94, "clamped_permittivity_along_the_field": 17.3, "vibrations_that_give_most": [{"frequency_cm-1": 280, "part_pm_per_V": 2.01, "kinetic_energy": "56% on Mg and 37% on O"}, {"frequency_cm-1": 215, "part_pm_per_V": 0.89, "kinetic_energy": "44% on In, 35% on O, 11% on Mg and 10% on Ti"}]}, "r_pm_per_V": {"r33": -6.06, "r13": -3.23, "r11": -2.86, "r51": -1.6, "r22": 0.45, "r41": 0.34}, "electrons_parts_pm_per_V": {"r33": 0.09, "r13": -0.12, "r11": -0.95, "r51": -0.13, "r22": -0.26, "r41": 0.0}, "ions_parts_pm_per_V": {"r33": -6.15, "r13": -3.11, "r11": -1.92, "r51": -1.47, "r22": 0.72, "r41": 0.34}, "refractive_indices_for_light_polarised": {"across c": 2.16, "along c": 2.074}}, "ground_state": {"method": "r²SCAN", "program": "dft", "energy_above_hull_meV_per_atom": 54, "magnetic_order": "none"}, "notes_on_the_results": {"notes": ["The electrons' response keeps r²SCAN's own gap, which is about 3.4 eV on its k-mesh, though a mesh can miss the band edges. The cell is clamped, as above its acoustic resonances, so the part that a piezoelectric strain adds is left out.", "The product n³r is largest for about the same light and field as r."]}, "run_times": {"this_property": ["r²SCAN DFPT Raman tensors and χ⁽²⁾ with their ground state (10 atoms, 3×3×3 k-mesh, 4×4×4 k-mesh for the density and further k-points of its own for the field's response): 34 s on 16 vCPUs (Intel Xeon).", "r²SCAN DFPT Γ-point phonons, permittivity and Born charges with their ground state (10 atoms, 98 k-points, further k-points of its own for the field's response): 13 s on 16 vCPUs (Intel Xeon).", "Together these used 13 vCPU-minutes."]}}